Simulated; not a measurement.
{"material": "amorphous SiO₂/largely crystalline HfO₂ with an oxide layer of 50% Ac and 50% Ce, at 3.6×10¹⁴ cations/cm²", "family": "thinner and thicker dipole layers between amorphous silica and largely crystalline hafnia", "design": {"dopant": "Ce", "codopant": "Ac", "share": 50, "cations": 4}, "added_cations_1e14_per_cm2": {"Ac": 1.81, "Ce": 1.81}, "method": "Learned potentials made this structure. NEP89 quenched the two films, and PET-MAD relaxed them, and then, with every mass set to 25 u, melted the middle of the stack at 5000 K, held it at 3200 K for 4.5 ps, cooled it to 1400 K in 9 ps and then to 100 K, and relaxed it. r²SCAN at 500 eV (PAW, Γ point, dipole correction) then relaxed it for up to 12 steps, towards 0.12 eV/Å. Atoms tagged 0 stayed where the potentials put them, and those tagged 2 moved as one body. The undoped stacks' and crystalline oxides' values were calculated beforehand in the DFT code, with the same PAW files. A threshold shift is the vacuum step of a blank, which is the same stack with a layer of HfO₂, less this stack's. The blank's layer has as many cations as this one. What HSE06 adds to the blank is taken from a blank with eight. No cell was tested for whether bonds still join the silica to the hafnia.", "check_against_measurements": "At this dose the method failed its check. With La, Al and Y, mean shifts from the blank were 0.165 V off, where predicting no shift gives 0.166, though the three came out in the measured order. From the stack with no layer, which wasn't the check's zero, they were 0.05 V off. The measured values were interpolated or scaled from other doses, and the other elements and quantities are unchecked at this one. No measured shift was compared for Ac. No measured shift was compared for Ce.", "limits": "There is no silicon channel, gate metal or fixed charge, and the layer was put at the interface by hand. The potentials have no explicit long-range electrostatics. PET-MAD's energies favour large dipoles more than r²SCAN's do, so it probably exaggerates differences between layers. The slab's free faces can set its gap. The melt's height is fixed by an assumed volume for each oxide, which the added thickness mostly repeats.", "note": "This is one small glass. Its step scatters from glass to glass by 0.6 to 1.2 V, depending on the layer, so only the mean of many is a prediction. A state's shares are as the DFT code divides it among the atoms, and another division would give other shares.", "zero_of_the_shifts": "The blank only adds HfO₂ to HfO₂, which should shift nothing, yet its vacuum step lies 0.21 ± 0.05 V from that of the stack with no layer, for an unknown cause. So the zero of these shifts is unsure by about that much, and those from the blank were mostly more negative than the measured ones.", "threshold_shift_of_all_cells_V": {"mean": -0.385, "standard_error": 0.079, "cells": 124, "mean_from_the_stack_with_no_layer": -0.179}, "r2SCAN": {"vacuum_step_hafnia_less_silica_eV": -0.658, "slab_gap_eV": 1.772, "highest_filled_state_shares": {"Si": 0.0, "O": 0.95, "Hf": 0.05, "Ce": 0.0, "Ac": 0.0}, "lowest_empty_state_shares": {"Si": 0.0, "O": 0.04, "Hf": 0.0, "Ce": 0.96, "Ac": 0.0}, "threshold_shift_V": -0.901, "largest_force_left_eV_per_angstrom": 0.1, "dopants": {"Ac": {"effective_coordination_number": 6.21, "oxygen_bond_angstrom": 2.552, "share_of_its_oxygens_on_Si": 1.0, "share_of_its_oxygens_on_Hf": 0.18}, "Ce": {"effective_coordination_number": 5.87, "oxygen_bond_angstrom": 2.274, "share_of_its_oxygens_on_Si": 0.55, "share_of_its_oxygens_on_Hf": 0.55}}, "Si_O_Si_bridges": 42, "oxygens_on_one_Si": 12, "O_O_bonds": 0}, "structure_from_the_learned_potentials": {"cell_angstrom": [10.5, 10.5, 28.0], "elements": "Si O Si O Si O Si Si O O O Si O Si O O O Si O O O O Si O Si O O O O Si O O O O O O Si Si Si Si Si O O O O O Si O O O O O O O O O Si O O O Si Si O O O Si O Si O O Si Si O O Hf Hf O O Hf O Hf O O O O Hf Hf O Hf O Hf O O Hf O O O O O Hf O Hf O O O O Hf O O O O Hf O O Hf O O Hf Hf O O Hf O Hf Hf O Hf O O O Hf O O O Hf O O O O O O Hf Hf O Ce O O Ce Ac O O O Ac O O", "tags": "01010000111111011111110110011001001011101000011110000010000101001101001012122112212112211222111221112121111122121111221112221212122122122212122211111111111", "positions_angstrom": [[3.743, 9.258, 7.287], [5.64, 3.465, 10.66], [0.996, 9.025, 6.445], [3.214, 2.422, 10.969], [5.669, 6.847, 7.453], [3.729, 0.395, 7.5], [1.188, 6.043, 6.126], [9.689, 3.949, 5.895], [8.146, 9.532, 12.64], [1.534, 8.561, 13.098], [10.279, 8.478, 15.183], [8.681, 1.552, 9.3], [1.702, 6.997, 9.915], [1.991, 5.436, 10.328], [6.398, 7.084, 8.878], [6.867, 9.716, 16.979], [7.186, 3.342, 16.826], [0.39, 7.691, 13.919], [0.478, 4.726, 9.916], [8.826, 0.672, 10.643], [0.893, 6.198, 14.147], [2.005, 5.277, 11.903], [3.985, 4.706, 6.247], [7.774, 3.179, 12.258], [2.897, 2.109, 12.568], [5.349, 4.508, 5.322], [6.988, 3.467, 7.155], [8.396, 3.083, 9.801], [2.648, 0.485, 12.575], [10.188, 5.199, 8.56], [9.614, 4.097, 7.522], [1.561, 3.953, 15.679], [8.946, 6.193, 8.845], [3.477, 3.138, 6.486], [0.089, 0.09, 12.407], [4.702, 2.614, 8.568], [6.452, 5.906, 13.903], [8.118, 7.932, 12.494], [4.183, 3.288, 9.975], [4.295, 1.884, 7.183], [7.228, 3.656, 10.856], [2.595, 9.152, 6.138], [4.532, 5.652, 7.498], [8.241, 4.316, 5.189], [0.747, 9.041, 8.056], [3.266, 4.638, 9.675], [0.835, 2.816, 14.74], [7.881, 7.673, 10.917], [9.632, 7.384, 12.796], [8.18, 1.117, 6.151], [0.695, 7.567, 5.779], [9.844, 1.242, 8.16], [0.072, 10.287, 5.957], [0.232, 5.026, 5.308], [1.58, 9.499, 10.584], [2.716, 5.594, 5.722], [6.854, 4.629, 6.004], [5.634, 1.477, 6.371], [7.288, 1.22, 8.562], [5.235, 5.848, 12.876], [9.772, 1.103, 6.509], [9.027, 0.351, 12.209], [5.046, 8.304, 6.95], [3.22, 8.6, 8.68], [7.461, 5.256, 10.698], [7.645, 6.556, 9.772], [6.85, 6.189, 6.514], [1.742, 8.515, 9.314], [0.929, 5.877, 7.737], [10.278, 2.436, 5.711], [1.518, 9.895, 12.166], [7.044, 1.832, 7.066], [9.546, 1.156, 19.109], [3.187, 2.988, 20.798], [5.602, 1.166, 17.172], [1.938, 6.48, 22.384], [6.042, 4.735, 22.808], [9.601, 6.424, 17.157], [2.898, 10.03, 18.623], [0.792, 4.731, 22.811], [1.939, 2.982, 22.384], [1.86, 1.485, 18.422], [8.437, 2.982, 20.799], [7.056, 1.282, 18.573], [7.118, 4.712, 18.884], [9.85, 8.23, 21.28], [7.189, 2.983, 22.385], [7.08, 7.49, 13.673], [3.206, 2.973, 18.708], [0.794, 8.231, 22.805], [4.601, 8.234, 21.28], [5.716, 9.984, 20.995], [1.44, 2.804, 13.156], [5.75, 4.846, 17.346], [9.846, 3.43, 14.473], [0.794, 1.233, 22.807], [8.436, 6.486, 20.798], [10.04, 3.038, 17.372], [4.401, 4.773, 19.093], [5.604, 8.188, 17.645], [3.235, 4.736, 22.756], [8.257, 6.473, 18.701], [0.464, 6.479, 20.995], [4.527, 2.978, 17.142], [1.828, 8.204, 18.926], [1.48, 9.876, 17.162], [8.145, 9.983, 18.743], [9.603, 8.185, 19.127], [0.466, 2.983, 20.994], [3.185, 9.982, 20.797], [7.87, 5.12, 13.851], [9.851, 4.731, 21.281], [1.899, 4.595, 18.611], [9.632, 4.786, 19.128], [0.196, 1.021, 17.217], [0.966, 1.386, 15.399], [8.486, 1.236, 22.756], [1.937, 9.981, 22.382], [0.365, 8.162, 17.408], [4.349, 6.559, 17.171], [4.303, 8.239, 19.17], [9.851, 1.233, 21.281], [6.043, 1.233, 22.81], [7.187, 6.484, 22.383], [8.371, 3.029, 18.59], [3.236, 8.233, 22.755], [2.952, 6.488, 18.635], [3.235, 1.234, 22.75], [7.027, 8.271, 19.087], [8.483, 4.734, 22.753], [4.601, 4.734, 21.281], [8.834, 1.297, 16.018], [8.486, 8.233, 22.756], [8.435, 9.984, 20.799], [0.428, 4.864, 17.273], [5.715, 2.983, 20.996], [3.186, 6.483, 20.798], [6.044, 8.236, 22.807], [4.324, 1.217, 19.136], [0.462, 9.982, 20.995], [6.863, 6.622, 17.192], [4.603, 1.233, 21.279], [7.189, 9.983, 22.386], [5.715, 6.485, 20.993], [7.573, 2.908, 14.629], [9.457, 9.776, 17.217], [3.953, 2.837, 13.5], [8.208, 10.103, 15.222], [3.298, 5.12, 14.026], [5.745, 5.179, 15.235], [6.311, 1.172, 15.277], [8.554, 1.188, 13.484], [9.986, 4.796, 12.539], [4.375, 9.971, 17.206], [1.638, 6.57, 17.018]]}, "structure_after_r2SCAN": {"cell_angstrom": [10.5, 10.5, 28.0], "elements": "Si O Si O Si O Si Si O O O Si O Si O O O Si O O O O Si O Si O O O O Si O O O O O O Si Si Si Si Si O O O O O Si O O O O O O O O O Si O O O Si Si O O O Si O Si O O Si Si O O Hf Hf O O Hf O Hf O O O O Hf Hf O Hf O Hf O O Hf O O O O O Hf O Hf O O O O Hf O O O O Hf O O Hf O O Hf Hf O O Hf O Hf Hf O Hf O O O Hf O O O Hf O O O O O O Hf Hf O Ce O O Ce Ac O O O Ac O O", "tags": "01010000111111011111110110011001001011101000011110000010000101001101001012122112212112211222111221112121111122121111221112221212122122122212122211111111111", "positions_angstrom": [[3.743, 9.258, 7.287], [5.613, 3.711, 10.531], [0.996, 9.025, 6.445], [3.241, 2.484, 10.895], [5.669, 6.847, 7.453], [3.729, 0.395, 7.5], [1.188, 6.043, 6.126], [9.689, 3.949, 5.895], [8.266, 9.598, 12.606], [1.727, 8.587, 13.01], [10.459, 8.554, 15.05], [8.68, 1.589, 9.297], [1.659, 7.032, 9.903], [2.011, 5.472, 10.268], [6.398, 7.084, 8.878], [7.168, 9.762, 16.9], [7.454, 3.356, 16.762], [0.546, 7.741, 13.795], [0.501, 4.729, 9.898], [8.924, 0.719, 10.624], [1.025, 6.248, 14.07], [2.134, 5.301, 11.832], [3.985, 4.706, 6.247], [7.522, 3.112, 12.27], [2.984, 2.169, 12.497], [5.349, 4.508, 5.322], [6.988, 3.467, 7.155], [8.373, 3.11, 9.823], [2.783, 0.534, 12.504], [10.188, 5.199, 8.56], [9.614, 4.097, 7.522], [1.777, 3.952, 15.554], [8.946, 6.193, 8.845], [3.477, 3.138, 6.486], [0.216, 0.084, 12.378], [4.702, 2.614, 8.568], [6.659, 5.955, 13.823], [8.252, 7.997, 12.443], [4.169, 3.372, 9.908], [4.295, 1.884, 7.183], [7.187, 3.721, 10.855], [2.595, 9.152, 6.138], [4.532, 5.652, 7.498], [8.241, 4.316, 5.189], [0.747, 9.041, 8.056], [3.224, 4.673, 9.53], [0.972, 2.843, 14.646], [7.921, 7.751, 10.878], [9.792, 7.477, 12.662], [8.18, 1.117, 6.151], [0.695, 7.567, 5.779], [9.844, 1.242, 8.16], [0.072, 10.287, 5.957], [0.232, 5.026, 5.308], [1.651, 9.572, 10.531], [2.716, 5.594, 5.722], [6.854, 4.629, 6.004], [5.634, 1.477, 6.371], [7.288, 1.22, 8.562], [5.426, 5.971, 12.822], [9.772, 1.103, 6.509], [9.169, 0.398, 12.176], [5.046, 8.304, 6.95], [3.22, 8.6, 8.68], [7.571, 5.304, 10.762], [7.662, 6.585, 9.786], [6.85, 6.189, 6.514], [1.744, 8.541, 9.308], [0.929, 5.877, 7.737], [10.278, 2.436, 5.711], [1.661, 9.941, 12.114], [7.044, 1.832, 7.066], [9.859, 1.173, 18.995], [3.513, 3.01, 20.675], [5.902, 1.188, 17.107], [2.265, 6.502, 22.261], [6.368, 4.757, 22.685], [9.9, 6.466, 17.029], [3.215, 10.046, 18.501], [1.118, 4.753, 22.687], [2.265, 3.004, 22.261], [2.18, 1.497, 18.312], [8.763, 3.004, 20.675], [7.363, 1.307, 18.505], [7.432, 4.742, 18.79], [10.176, 8.252, 21.157], [7.515, 3.005, 22.262], [7.281, 7.549, 13.673], [3.505, 2.996, 18.594], [1.12, 8.253, 22.681], [4.927, 8.256, 21.157], [6.042, 10.006, 20.871], [1.517, 2.832, 13.051], [6.05, 4.864, 17.272], [9.99, 3.491, 14.453], [1.12, 1.255, 22.684], [8.762, 6.508, 20.674], [10.36, 3.061, 17.293], [4.714, 4.799, 18.977], [5.921, 8.211, 17.531], [3.561, 4.758, 22.633], [8.57, 6.499, 18.582], [0.791, 6.501, 20.871], [4.821, 3.001, 17.037], [2.143, 8.222, 18.801], [1.792, 9.899, 17.042], [8.456, 10.01, 18.635], [9.925, 8.21, 19.01], [0.793, 3.005, 20.871], [3.511, 10.004, 20.673], [8.072, 5.178, 13.684], [10.178, 4.753, 21.158], [2.22, 4.609, 18.459], [9.952, 4.829, 19.0], [0.501, 1.043, 17.137], [1.131, 1.395, 15.27], [8.812, 1.258, 22.633], [2.264, 10.003, 22.258], [0.677, 8.189, 17.304], [4.651, 6.583, 17.041], [4.619, 8.252, 19.046], [10.178, 1.255, 21.157], [6.369, 1.255, 22.686], [7.513, 6.505, 22.26], [8.677, 3.044, 18.478], [3.562, 8.255, 22.632], [3.264, 6.504, 18.506], [3.561, 1.256, 22.626], [7.342, 8.287, 18.97], [8.809, 4.756, 22.63], [4.927, 4.756, 21.158], [9.048, 1.338, 16.037], [8.812, 8.255, 22.633], [8.761, 10.006, 20.676], [0.713, 4.894, 17.153], [6.041, 3.005, 20.872], [3.512, 6.505, 20.674], [6.37, 8.258, 22.684], [4.643, 1.235, 19.01], [0.789, 10.004, 20.871], [7.166, 6.632, 17.078], [4.929, 1.255, 21.155], [7.515, 10.005, 22.262], [6.041, 6.507, 20.87], [7.712, 2.985, 14.546], [9.776, 9.8, 17.117], [4.05, 2.902, 13.403], [8.519, 10.162, 15.156], [3.477, 5.202, 13.99], [6.022, 5.141, 15.138], [6.56, 1.216, 15.197], [8.789, 1.278, 13.446], [10.162, 4.846, 12.473], [4.678, 9.987, 17.092], [1.945, 6.59, 16.891]]}, "run_times": ["melt and quench of 2 cells with the learned potential PET-MAD, 64 runs (155 atoms): 1,849 to 4,348 s each on 4 vCPUs (AMD EPYC, Intel Xeon).", "r²SCAN relaxation, 128 runs (155 atoms): 403 to 8,822 s each on 16 vCPUs (AMD EPYC, Intel Xeon).", "HSE06 single point, 4 runs (155 atoms): 722 to 1,228 s each on 16 vCPUs (AMD EPYC, Intel Xeon)."]}